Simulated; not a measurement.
{"formula": "FeNiRhIr", "space_group": "Pmm2", "property": "magnetic ground state among collinear orders", "method": {"name": "r²SCAN", "program": "dft", "known_error": "On metals of V to Ni other than oxides and halides in our tests, it told rightly whether a magnet has a net moment or is an antiferromagnet in 82 of 96, made strong magnets' net moments 14% too large on average, and gave moments to 13 of 22 that have no magnetic order. Its competing phases and elements may have used any of our builds. Put on one zero, their energies agreed within 0.13 meV per atom in nine of ten, but about one magnetic run in fifty ended in another state."}, "notes": ["The moments are spins alone, and a site's is that within a sphere whose radius is about 0.4 of its atom's shortest bond.", "The values with spin–orbit coupling rest on a further run, with no atom moved and the spins started along c. All the others leave it out.", "r²SCAN puts the magnetic metals Cr, Fe and Co too low in energy beside many of their compounds, so one that has been made can seem unstable, most of all where that element is among its competing phases.", "Plain r²SCAN's moments in the antiferromagnetic metals that we tested were about right where the measured ones are large, but 1 to 2 μB too high where those are about 2 μB or less. Plain r²SCAN also gives moments, small or large, to many metals that have no magnetic order."], "caution": "Some of these results are doubtful; see the notes after them.", "structure": {"cell": {"a": 2.728, "b": 3.462, "c": 5.408}, "sites": [["Fe", "1a", 0, 0, 0], ["Ni", "1a", 0, 0, 0.4968], ["Rh", "1d", 0.5, 0.5, 0.7455], ["Ir", "1d", 0.5, 0.5, 0.2504]], "relaxed_in": "r²SCAN", "starting_structure": "a calculated one from the Alexandria database"}, "values": {"magnetic_order": "antiferromagnetic", "kind_of_order_is_decided_in_this_method": true, "net_moment_μB_per_formula_unit": 0.0, "site_moments_μB": {"Fe": [3.13, -3.13], "Ni": [0.91, -0.91]}, "with_spin_orbit": {"sizes_of_spin_moments_μB": {"Fe": 3.12, "Ni": 0.88}}, "without_it_on_the_same_k_points": {"sizes_of_spin_moments_μB": {"Fe": 3.14, "Ni": 0.91}}, "list_of_orders": [{"order": "the ground state's order (spins opposed in all of the Fe–Fe pairs at 2.75 Å, none at 3.42 Å and none at 5.45 Å)", "energy_meV_per_magnetic_atom": -32}, {"order": "parallel spins on Fe with Ni opposed", "energy_meV_per_magnetic_atom": 0}, {"order": "spins opposed in all of the Fe–Fe pairs at 2.75 Å, all at 3.42 Å and none at 5.45 Å", "energy_meV_per_magnetic_atom": 11.4}, {"order": "spins opposed in none of the Fe–Fe pairs at 2.75 Å, all at 3.42 Å and none at 5.45 Å", "energy_meV_per_magnetic_atom": 20}]}, "ground_state": {"method": "r²SCAN", "program": "dft", "energy_above_hull_meV_per_atom": 54}, "notes_on_the_results": {"notes": ["By their coarse meshes of k-points, the list's energies can be several meV off.", "Spins are parallel out to 2.69 Å, and opposed in all of the Fe–Fe pairs at 2.73 Å and in all of the Ni–Ni pairs at 2.73 Å. The spins form alternating (100) layers, 2.7 Å apart.", "This is the lowest state found from 11 collinear starts. The list's distances and energies, per Fe or Ni atom, are from rougher runs with fewer k-points, on the structure relaxed from parallel spins. With the two compared states relaxed and with the full k-points, this state lies 35 meV per Fe or Ni atom below the state whose large Fe spins are parallel. The list leaves out further states, from +21 up."]}}